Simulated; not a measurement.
{"formula": "Ta3Rh4Cu", "space_group": "Pmma", "property": "plasma frequency and Fermi velocity", "method": {"name": "r²SCAN", "program": "The DFT code and BoltzTraP2 26.3.1", "known_error": "In our tests on 28 metals, its plasma frequencies missed the measured ones by 13% in the median and were mostly too high, most of all in the magnets Fe and FeSn, at 1.7 and 2.6 times the measured."}, "notes": ["BoltzTraP2 interpolated the bands from 2616 irreducible k-points. The sums over the Fermi surface are at 300 K, without spin–orbit coupling. The plasma frequency is Drude's, unscreened. All electrons are taken to have one mean free path λ, which isn't calculated. Correlations that make electrons heavier are left out."], "structure": {"cell": {"a": 8.976, "b": 5.653, "c": 4.704}, "sites": [["Ta", "2a", 0, 0, 0], ["Ta", "2e", 0.25, 0, 0.4], ["Ta", "2f", 0.25, 0.5, 0.3493], ["Rh", "4h", 0, 0.2543, 0.5], ["Rh", "4k", 0.25, 0.2566, 0.8744], ["Cu", "2b", 0, 0.5, 0]], "relaxed_in": "r²SCAN", "starting_structure": "a calculated one from the Alexandria database"}, "values": {"plasma_frequency_eV": 3.23, "rms_fermi_velocity_1e5_m_per_s": 3.17, "resistivity_times_mean_free_path_1e-16_ohm_m2": 16.2, "lowest_plasma_frequency_eV": 3.08, "highest_plasma_frequency_eV": 3.35, "resistivity_times_mean_free_path_along_best_axis_1e-16_ohm_m2": 15.0, "resistivity_times_mean_free_path_along_worst_axis_1e-16_ohm_m2": 18.9}, "ground_state": {"method": "r²SCAN", "program": "dft", "energy_above_hull_meV_per_atom": 51, "magnetic_order": "none"}, "notes_on_the_results": {"notes": ["The plasma frequency is 3.35 eV along c, 3.25 along a and 3.08 along b, with a root mean square of 3.23. On their own k-mesh, these sums have 0.59 states per eV and atom at the Fermi level.", "The resistivity times λ is 15.0 × 10⁻¹⁶ Ω m² along c, 15.2 along a and 18.9 along b, with a harmonic mean of 16.2."]}, "run_times": {"this_property": ["r²SCAN single point with band energies, 13 runs (16 atoms, 180 k-points): from 20 s (bands at 165 k-points) to 86 s (bands at 654 k-points) on 16 vCPUs (Intel Xeon), summing to 11 min.", "BoltzTraP2, band interpolation and Boltzmann transport, 5 runs (16 atoms, 9 bands): from 4 s (69 irreducible k-points) to 45 s (2,616 irreducible k-points) on 4 vCPUs (AMD EPYC), summing to 65 s.", "Together these used 2.9 vCPU-hours."]}}